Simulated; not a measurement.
{"formula": "GaAlAs2", "space_group": "P-4m2", "property": "a dopant's or impurity's charge states, levels and formation energy", "of": {"defect": "Mo on Ga's site"}, "series": ["Guests on Ga's site in GaAlAs2 (P-4m2)", "Mo on Ga's site in different crystals"], "results": {"r²SCAN": {"method": {"name": "r²SCAN supercell at one k-point, searched from several starting structures in PBEsol, corrected for its size, and set against HSE06's band edges, with the energies of the states that are stable or nearly so from a larger supercell of 96 atoms at four k-points", "program": "VASP 6.6.1 for the supercells and the alignment of the band edges, and our DFT code for the host's permittivities, gap in HSE06 and competing phases, with our own scripts for the search, the relaxations and the size correction", "known_error": "As it's run here, against 33 measured levels of 4d and 5d metals on a site (21 in Si or Ge), this method was 0.18 eV off on average, or 14% of the gap (35% at worst), and mostly too high, where guessing mid-gap is 26% off. Any that it didn't find in the gap (5) count as at its edge. That passed our mark. The tests of the method as it's run here weren't blind: the calculation, and our rules for which values count, were refined after results on those cases had been seen, though nothing was fitted to them. Formation energies were checked only for 8 interstitial 3d metals in Si, and were 0.43 eV (16%) from measured ones on average, and mostly too low.", "formation_energies": "They are VASP's, all lowered by 0.01 eV, which is our DFT code's difference from it on single points at a charge of +1, each with its own elements. That is because VASP's PAW files here are lighter."}, "values": {"host_band_gap_in_HSE06_eV": 1.85, "stable_charges": [1, 0, -1], "transition_levels": [{"charges": "+1/0", "above_valence_band_eV": 1.07, "below_conduction_band_eV": 0.78}, {"charges": "0/-1", "above_valence_band_eV": 1.64, "below_conduction_band_eV": 0.21}], "formation_energy_with_fermi_level_at_valence_band_top_eV": {"+2": 1.91, "+1": 1.5, "0": 2.57, "-1": 4.2, "-2": 6.47, "-3": 8.89}, "formation_energy_with_fermi_level_in_mid_gap_eV": 2.42, "growth_for_these_energies": {"favours_the_defect": "most", "chemical_potentials_from_elements_at_0_K_eV": {"Mo": -0.36, "Ga": -0.65}, "in_equilibrium_with": ["solid Mo₂As₃ from the Materials Project", "solid Mo₅As₄ from the Materials Project", "solid GaAs from the Materials Project"]}, "unpaired_electrons": {"+1": 2, "0": null, "-1": null}, "capture_of_a_carrier": {"check_of_the_relaxation_energy": {"method": "r²SCAN in VASP, on its own structures, corrected for each cell's size", "in_the_first_supercell_at_one_k_point_eV": 0.08, "in_96_atoms_with_four_k_points_eV": 0.08}, "charge_before": 0, "captures": "hole", "zero_phonon_line_eV": 1.07, "relaxation_energy_eV": 0.08, "mean_phonon_energy_meV": null, "huang_rhys_factor": null, "classical_barrier_to_nonradiative_capture_eV": null, "emission_peak_if_radiative_eV": 0.99, "emission_width_at_300_K_eV": 0.15}}, "bader_charges": {"method": "Bader's partition of r²SCAN's density in our DFT code, on VASP's structures and spins, in units of e. They are usually much smaller than formal charges.", "by_the_cell's_charge": {"+1": {"guest": 0.96, "atom_that_it_replaces": 0.78, "nearest_neighbours": [{"element": "As", "count": 4, "mean_charge": -1.37, "in_the_perfect_crystal": -1.45}]}, "0": {"guest": 0.83, "atom_that_it_replaces": 0.78, "nearest_neighbours": [{"element": "As", "count": 4, "mean_charge": -1.41, "in_the_perfect_crystal": -1.45}]}, "−1": {"guest": 0.7, "atom_that_it_replaces": 0.78, "nearest_neighbours": [{"element": "As", "count": 4, "mean_charge": -1.47, "in_the_perfect_crystal": -1.45}]}}}, "second_code": {"method": "Our DFT code repeated the stable states in r²SCAN as single points on VASP's structures and spins, with its own PAW files and its own energies of the elements. It then searched each for a lower electronic state, with the spin free and the atoms held. The structures, the band edges, any change in a larger supercell and any hydrogen-like estimate are taken from the first calculation, so those aren't checked.", "levels_above_valence_band": {"(+1/0)": {"VASP_eV": 1.07, "dft_eV": 1.08, "difference_as_percent_of_the_gap": 0.7}, "(0/−1)": {"VASP_eV": 1.64, "dft_eV": 1.65, "difference_as_percent_of_the_gap": 0.8}}, "formation_energy_from_the_elements_in_mid_gap": {"VASP_eV": 2.72, "dft_eV": 2.71, "difference_as_percent": -0.3}, "search_by_charge": {"+1": "It found no state more than 0.05 eV lower.", "0": "It found no state more than 0.05 eV lower.", "−1": "It found no state more than 0.05 eV lower."}}, "g0w0": {"method": "Our DFT code ran G₀W₀ from r²SCAN, without spin–orbit coupling, on the host's own cell, with a k-mesh of 4×4×3, and on the defect's closed shells, with the supercell's 48 sites and one k-point. A closed shell's quasiparticle gives the level with the atoms held, and our own code corrects that for the cell's size, taking its charge as a point. VASP's energy of the relaxation that follows is added where an electron leaves, and subtracted where one arrives. A level that takes several electrons at once is the mean of its steps. These levels weren't converged in the cell's size or checked against measurements, and a d or f level can depend strongly on the functional from which G₀W₀ starts.", "host's_gap_eV": 2.04, "levels": {"(0/−1)": {"r²SCAN's_level_as_percent_of_HSE06's_gap": 89, "G₀W₀'s_level_above_its_valence_band_eV": 1.74, "as_percent_of_its_gap": 85, "steps": [{"from_charge": -1, "to_charge": 0, "G₀W₀'s_level_with_the_atoms_held_eV": 1.69, "r²SCAN's_relaxation_energy_eV": 0.07, "change_in_a_larger_supercell_eV": -0.02}]}}}}, "HSE06": {"method": {"name": "HSE06 supercell at one k-point, with the atoms relaxed from where r²SCAN left them after a search in PBEsol, and also from where the other hybrid did, and corrected for its size, with r²SCAN's changes of energy in a larger supercell of 96 atoms at four k-points", "program": "Our DFT code, after the semilocal runs in VASP 6.6.1, with our own scripts for the search, the relaxations and the size correction", "known_error": "As it's run here, against 33 measured levels of 4d and 5d metals on a site (21 in Si or Ge), this method was 0.12 eV off on average, or 10% of the gap (32% at worst), and mostly too high, where guessing mid-gap is 26% off. Any that it didn't find in the gap (6) count as at its edge. That passed our mark. The tests of the method as it's run here weren't blind: the calculation, and our rules for which values count, were refined after results on those cases had been seen, though nothing was fitted to them."}, "values": {"host_band_gap_eV": 1.85, "stable_charges": [1, 0, -1], "transition_levels": [{"charges": "+1/0", "above_valence_band_eV": 0.99, "below_conduction_band_eV": 0.85}, {"charges": "0/-1", "above_valence_band_eV": 1.51, "below_conduction_band_eV": 0.34}], "capture_of_a_carrier": {"check_of_the_relaxation_energy": {"method": "r²SCAN in VASP, on its own structures, corrected for each cell's size", "in_the_first_supercell_at_one_k_point_eV": 0.08, "in_96_atoms_with_four_k_points_eV": 0.08}, "charge_before": 0, "captures": "hole", "zero_phonon_line_eV": 0.99, "relaxation_energy_eV": 0.11, "mean_phonon_energy_meV": null, "huang_rhys_factor": null, "classical_barrier_to_nonradiative_capture_eV": null, "emission_peak_if_radiative_eV": 0.88, "emission_width_at_300_K_eV": 0.18}}}, "DD-RSH-CAM": {"method": {"name": "DD-RSH-CAM supercell at one k-point, with the atoms relaxed from where r²SCAN left them after a search in PBEsol, and corrected for its size, with r²SCAN's changes of energy in a larger supercell of 96 atoms at four k-points", "program": "Our DFT code, after the semilocal runs in VASP 6.6.1, with our own scripts for the search, the relaxations and the size correction", "known_error": "As it's run here, against 31 measured levels of 4d and 5d metals on a site (21 in Si or Ge), this method was 0.17 eV off on average, or 13% of the gap (32% at worst), and mostly too high, where guessing mid-gap is 25% off. Any that it didn't find in the gap (6) count as at its edge. That passed our mark. It gave no value for 2 more. The tests of the method as it's run here weren't blind: the calculation, and our rules for which values count, were refined after results on those cases had been seen, though nothing was fitted to them."}, "values": {"host_band_gap_eV": 2.01, "stable_charges": [1, 0, -1], "transition_levels": [{"charges": "+1/0", "above_valence_band_eV": 1.0, "below_conduction_band_eV": 1.02}, {"charges": "0/-1", "above_valence_band_eV": 1.54, "below_conduction_band_eV": 0.47}], "capture_of_a_carrier": {"charge_before": 1, "captures": "electron", "zero_phonon_line_eV": 1.02, "relaxation_energy_eV": 0.21, "mean_phonon_energy_meV": 26, "huang_rhys_factor": 8.0, "classical_barrier_to_nonradiative_capture_eV": 0.77, "emission_peak_if_radiative_eV": 0.8, "emission_width_at_300_K_eV": 0.26}}}}, "agreement": "The functionals r²SCAN, HSE06 and DD-RSH-CAM agree that this defect can turn positive (a donor level) or negative (an acceptor level), and that it is stable at a charge of +1, 0 and −1. A level counts here however deep it is, and needn't dope the crystal. Of the levels that can be compared, (0/−1) differs most: r²SCAN, HSE06 and DD-RSH-CAM put it 89%, 82% and 77% of the way up their gaps, and differ by 12% of the gap. These results aren't independent: the hybrids start from r²SCAN's structures and spins, or from each other's, and try no other charge, and r²SCAN takes HSE06's band edges. At a charge of 0 their spins differ, with a net moment of 1 μB in r²SCAN, 1 μB in HSE06 and 3 μB in DD-RSH-CAM. At a charge of −1 their spins differ, with a net moment of 0 μB in r²SCAN, 4 μB in HSE06 and 4 μB in DD-RSH-CAM.", "formation_energy_from_the_elements_in_mid_gap": {"about": "The guest comes from its element at 0 K, and any atom that it replaces returns to its own, so no compound limits their chemical potentials. The Fermi level is in the middle of HSE06's gap, and each method has its own lowest charge there. The elements have r²SCAN's structures and magnetic orders in each method, but for weak moments and moves worth under 0.05 eV, and any change that r²SCAN found in a larger supercell is added in each. Unless it's noted otherwise, the r²SCAN and rev-vdW-DF2 values are VASP's, shifted by our DFT code's difference from it on single points in r²SCAN. The HSE06 value comes from the same code and supercells as its levels, with no dispersion forces. The rev-vdW-DF2 value comes from single points in VASP on r²SCAN's structures and spins, at each charge within 0.5 eV of the lowest in r²SCAN. HSE06's and rev-vdW-DF2's formation energies haven't been checked against measurements. The charge in mid-gap is +1 in r²SCAN, +1 in HSE06, 0 in rev-vdW-DF2. HSE06's value rests on elemental Mo, and a hybrid is poorly suited to a metal with partly filled d bands.", "r²SCAN": {"program": "VASP, shifted towards our DFT code", "charge": 1, "energy_eV": 2.71}, "HSE06": {"program": "our DFT code", "charge": 1, "energy_eV": 2.84, "by_charge_with_fermi_level_at_valence_band_top_eV": {"+1": 1.92, "0": 2.91, "−1": 4.42}}, "rev-vdW-DF2": {"program": "VASP, shifted towards our DFT code", "charge": 0, "energy_eV": 3.0}, "agreement": {"on_the_sign": "they agree", "spread_eV": 0.29, "spread_as_percent_of_the_mean_size": 10}}, "explaining_quantities": {"about": "These are for the first supercell, and the charges that came out stable, except those whose energy is only an estimate. Each functional relaxes from the last one's structure, and stops once it's predicted to gain under 8 meV more (16 in r²SCAN, after its first step), so distances may be a few hundredths of an Å off its own minimum, or still the last one's. One k-point can split bonds that should be equal, by as much as 6% for a soft centre in a narrow gap, and so a splitting of that size doesn't show a real distortion. A guest's move off its site may be false too. Orbitals are Kohn–Sham ones at the supercell's one k-point, which misses the band edges, and count from that functional's own valence-band top with no correction for the cell's charge, so they aren't transition levels. The nearest atoms needn't all be bonded.", "host_band_edges_on_r²SCAN's_structure_with_the_mean_potentials_aligned": {"r²SCAN": {"valence_band_top_eV": 0.0, "conduction_band_bottom_eV": 1.45}, "HSE06": {"valence_band_top_eV": -0.2, "conduction_band_bottom_eV": 1.65}}, "host_static_permittivity_in_r²SCAN_principal_values": [11.8, 11.8, 11.8], "r²SCAN": {"moments_and_shares": "within VASP's atomic spheres", "nearest_atoms_of_the_replaced_atom_Å": {"As": [2.46, 2.46, 2.46, 2.46]}, "by_charge": {"+1": {"nearest_atoms_Å": {"As": [2.49, 2.49, 2.49, 2.49]}, "guest_off_its_site_Å": 0.04, "largest_move_of_a_host_atom_Å": 0.07, "the_cell's_moment_μB": 2, "moment_on_the_guest_μB": 1.74, "highest_filled_orbital": {"eV": -0.28, "percent_on_the_guest": 26}, "lowest_empty_orbital": {"eV": 1.15, "percent_on_the_guest": 57}}, "0": {"is_settled": false, "nearest_atoms_Å": {"As": [2.46, 2.47, 2.47, 2.47]}, "guest_off_its_site_Å": 0.01, "largest_move_of_a_host_atom_Å": 0.03, "the_cell's_moment_μB": 1, "moment_on_the_guest_μB": 0.89, "highest_filled_orbital": {"eV": 0.88, "percent_on_the_guest": 75}, "lowest_empty_orbital": {"eV": 1.48, "percent_on_the_guest": 80}}, "-1": {"is_settled": false, "nearest_atoms_Å": {"As": [2.45, 2.45, 2.46, 2.47]}, "guest_off_its_site_Å": 0.01, "largest_move_of_a_host_atom_Å": 0.03, "the_cell's_moment_μB": 0, "highest_filled_orbital": {"eV": 1.21, "percent_on_the_guest": 81}, "lowest_empty_orbital": {"eV": 1.88, "percent_on_the_guest": 46}}}}, "HSE06": {"moments_and_shares": "Hirshfeld's and Voronoi's, in our DFT code", "nearest_atoms_of_the_replaced_atom_Å": {"As": [2.46, 2.46, 2.46, 2.46]}, "by_charge": {"+1": {"nearest_atoms_Å": {"As": [2.46, 2.47, 2.47, 2.47]}, "guest_off_its_site_Å": 0.04, "largest_move_of_a_host_atom_Å": 0.06, "the_cell's_moment_μB": 2, "moment_on_the_guest_μB": 1.74, "highest_filled_orbital": {"eV": -0.35, "percent_on_the_guest": 2}, "lowest_empty_orbital": {"eV": 1.49, "percent_on_the_guest": 35}}, "0": {"nearest_atoms_Å": {"As": [2.45, 2.45, 2.46, 2.46]}, "guest_off_its_site_Å": 0.01, "largest_move_of_a_host_atom_Å": 0.01, "the_cell's_moment_μB": 1, "moment_on_the_guest_μB": 0.87, "highest_filled_orbital": {"eV": 0.58, "percent_on_the_guest": 56}, "lowest_empty_orbital": {"eV": 1.91, "percent_on_the_guest": 32}}, "-1": {"nearest_atoms_Å": {"As": [2.53, 2.53, 2.56, 2.56]}, "guest_off_its_site_Å": 0.02, "largest_move_of_a_host_atom_Å": 0.11, "the_cell's_moment_μB": 4, "moment_on_the_guest_μB": 2.95, "highest_filled_orbital": {"eV": 1.08, "percent_on_the_guest": 40}, "lowest_empty_orbital": {"eV": 2.09, "percent_on_the_guest": 39}}}}, "DD-RSH-CAM": {"moments_and_shares": "Hirshfeld's and Voronoi's, in our DFT code", "nearest_atoms_of_the_replaced_atom_Å": {"As": [2.46, 2.46, 2.47, 2.47]}, "by_charge": {"+1": {"nearest_atoms_Å": {"As": [2.46, 2.46, 2.46, 2.46]}, "guest_off_its_site_Å": 0.04, "largest_move_of_a_host_atom_Å": 0.06, "the_cell's_moment_μB": 2, "moment_on_the_guest_μB": 1.81, "highest_filled_orbital": {"eV": -0.34, "percent_on_the_guest": 2}, "lowest_empty_orbital": {"eV": 1.58, "percent_on_the_guest": 34}}, "0": {"nearest_atoms_Å": {"As": [2.5, 2.5, 2.5, 2.51]}, "guest_off_its_site_Å": 0.03, "largest_move_of_a_host_atom_Å": 0.11, "the_cell's_moment_μB": 3, "moment_on_the_guest_μB": 2.45, "highest_filled_orbital": {"eV": 0.65, "percent_on_the_guest": 34}, "lowest_empty_orbital": {"eV": 1.83, "percent_on_the_guest": 38}}, "-1": {"nearest_atoms_Å": {"As": [2.53, 2.53, 2.56, 2.57]}, "guest_off_its_site_Å": 0.02, "largest_move_of_a_host_atom_Å": 0.11, "the_cell's_moment_μB": 4, "moment_on_the_guest_μB": 3.03, "highest_filled_orbital": {"eV": 1.03, "percent_on_the_guest": 38}, "lowest_empty_orbital": {"eV": 2.19, "percent_on_the_guest": 37}}}}}, "structure": {"host": {"relaxed_in": "r²SCAN", "relaxed_by": "our DFT code", "cell": {"a": 4.014, "c": 5.669}, "sites": [["Ga", "1a", 0, 0, 0], ["Al", "1c", 0.5, 0.5, 0.5], ["As", "2g", 0, 0.5, 0.2507]], "starting_structure": "an ordered model of a disordered alloy, made by putting other elements into a structure from the Materials Project or the Crystallography Open Database and relaxing it with the learned potential PET-OMat"}, "defect_in_r²SCAN": {"supercell_vectors_Å": [[-4.014, -8.028, -5.669], [4.014, -8.028, 5.669], [-8.028, 4.014, 5.669]], "the_16_nearest_atoms_from_the_guest_by_charge_Å": {"+1": [["As", 0.0, 2.06, 1.4], ["As", -2.02, 0.0, -1.45], ["As", 2.01, -0.01, -1.46], ["As", 0.0, -2.06, 1.39], ["Al", 2.04, 2.0, 2.81], ["Al", 2.04, -2.01, 2.81], ["Al", -2.04, 2.0, 2.83], ["Al", -2.04, -2.02, 2.82], ["Ga", 4.04, -0.01, -0.01], ["Ga", -4.05, 0.0, 0.0], ["Al", -1.99, 2.03, -2.89], ["Al", -1.99, -2.03, -2.89], ["Al", 1.99, -2.04, -2.89], ["Ga", 0.01, 4.06, -0.08], ["Al", 2.01, 2.03, -2.89], ["Ga", 0.0, -4.07, -0.08]], "0, not settled": [["As", 0.0, 2.01, 1.43], ["As", 0.0, -2.01, 1.42], ["As", 2.02, 0.0, -1.43], ["As", -2.02, 0.0, -1.43], ["Al", -2.01, -2.0, 2.85], ["Al", -2.01, 2.01, 2.85], ["Ga", 0.01, 4.03, 0.0], ["Al", 2.03, 2.01, 2.84], ["Al", 2.03, -2.01, 2.84], ["Al", -2.0, -2.02, -2.85], ["Al", -2.01, 2.02, -2.85], ["Al", 2.01, -2.02, -2.85], ["Ga", 0.01, -4.03, -0.01], ["Al", 2.01, 2.02, -2.85], ["Ga", -4.03, 0.0, 0.01], ["Ga", 4.04, 0.0, 0.0]], "-1, not settled": [["As", 0.01, 1.99, 1.43], ["As", 0.01, -1.99, 1.43], ["As", -1.99, -0.02, -1.44], ["As", 2.0, -0.01, -1.44], ["Ga", 0.0, 4.0, 0.01], ["Ga", -4.0, -0.01, -0.02], ["Ga", 0.0, -4.01, 0.02], ["Ga", 4.01, 0.0, -0.02], ["Al", -2.0, 2.01, 2.84], ["Al", -2.01, 2.0, -2.85], ["Al", 2.01, 2.02, 2.83], ["Al", -2.0, -2.02, 2.84], ["Al", 2.01, -2.03, 2.84], ["Al", -2.01, -2.02, -2.85], ["Al", 2.03, 2.0, -2.85], ["Al", 2.02, -2.01, -2.85]]}}}, "notes": {"on all the methods": ["Charges from +3 to −3 were calculated, in a supercell of 48 atoms whose images lie 10.6 Å apart. There, at one mean-value k-point, away from Γ, VASP relaxed 67 defect structures with PBEsol, and then, with r²SCAN, the best at each charge that the defect held. A relaxation stops, often at its first step in the second functional, once it is predicted to gain under 4 meV more in the first or 8 meV in the second (16 after its first step), and that gain is counted. One that runs out of steps may have up to 50 meV left. The size correction (after Kumagai and Oba) uses a static permittivity of 11.8. Of the structures in PBEsol, 28 began from random distortions, at charges of +2, +1, 0, −1 and −2. Where PBEsol left other forms near the best there, the lowest few were relaxed in r²SCAN too. Last, four in PBEsol began from the best structure of a nearby charge. That stage, with its finds carried to nearby charges, lowered the first supercell's own state by 0.19 eV at −2 and 0.61 eV at −3.", "Only the nearest neighbours are listed, so longer bonds may be left out.", "Every value leaves out spin–orbit coupling, which in r²SCAN narrows the host's gap by 0.10 eV (7%).", "The host was relaxed with its symmetry kept. On a coarser k-mesh that both codes took, VASP's gap with the supercell's PAW files differs from our DFT code's in HSE06 by −0.003 eV (−0.2%), and in DD-RSH-CAM by −0.003 eV (−0.2%).", "DD-RSH-CAM's share of exact exchange comes from the electronic permittivity in r²SCAN, and wasn't made self-consistent. Fitted to the screening in the random-phase approximation on r²SCAN's bands, its inverse range is 1.20 Å⁻¹.", "The search can still miss a lower structure. In 91 settled defects of a random sample, twelve further random starting structures at each charge that they held lowered the least energy at some Fermi level by over 0.1 eV in 11, in r²SCAN's first supercell. The median of those falls was 0.4 eV (17% of the gap), and the largest 1.9 eV. Counting unstable charges too, 27 of 424 states fell by over 0.1 eV. This record's values include no such further random structures.", "At a charge of −2, the stage with random starts replaced the search's earlier state, for a gain of under 0.5 eV. That earlier state didn't go on to any larger supercell or hybrid, where it could be the lower. ", "To scale any error here, 0.1 eV is 5.4% of this crystal's gap in HSE06. The tests and other runs of ours that the methods' notes cite mostly used earlier builds of the programs."], "on r²SCAN": ["Aligned by the mean electrostatic potential, HSE06's valence-band top lies 0.20 eV below r²SCAN's, and its conduction-band bottom 0.19 eV above r²SCAN's, whose gap is 1.45 eV with the supercell's settings. Unless it is said below, a deep level stays put while those edges move, so its depth changes by that edge's shift.", "With r²SCAN, VASP also relaxed the states that are stable or nearly so in a larger supercell, of 96 atoms whose images lie 13.9 Å apart, and corrected them likewise. That changed their energies by +0.12 eV at +1, +0.13 eV at 0, +0.11 eV at −1 and +0.28 eV at −2. In that cell they and the perfect crystal were last relaxed with four k-points in place of one, which by itself changed their energies by up to 0.06 eV. The results include those changes, while the structures and the relaxation that follows a capture are the first cell's. Any other charge takes the change of the nearest one that was repeated. Counting from the valence-band top, the first cell alone gave (+1/0) at 1.06 eV; (0/−1) at 1.65 eV. A still larger cell might move the formation energy by up to as much again, either way.", "At a charge of +1, with two unpaired electrons and 86% of the atoms' spin on one Mo, it has 4 As at 2.49 Å, where Ga had 4 As at 2.46 Å. At a charge of 0, with one unpaired electron and 86% of the atoms' spin on one Mo, it has 4 As at 2.47 Å, where Ga had 4 As at 2.46 Å. At a charge of −1, it has 4 As at 2.46 Å, where Ga had 4 As at 2.46 Å.", "These energies put the crystal 4 meV per atom above its competing phases of other formulas, which is within the functional's error, so it is taken as level with them, which narrows the chemical potentials' range or fixes them.", "At a charge of 0 the defect can capture a hole from the valence-band top, which frees 1.07 eV. The atoms then move, by 1.2 amu^½ Å in mass-weighted distance, and give 0.08 eV to phonons, so the emission peaks at 0.99 eV. Of that relaxation, 0.04 eV is the correction for the cell's size, mostly for the ions' polarisation beyond it. The motion and its forces are only those within the cell. They relax too little within the cell for the phonons' energy to be told from noise, but by a classical estimate the band is 0.15 eV wide at half its height at 300 K. As it came, that energy is 31 meV, for a Huang–Rhys factor of 2.6, which is only for information. The two states' parabolas cross 3.1 eV up, which is the classical barrier to capture without light. Any error in HSE06's gap passes into these energies. This isn't the light of a transition within Mo's own d or f shells, which wasn't calculated. With so little relaxation the barrier can't be told from noise either. In our tests of an earlier version of this method in GaN, emission peaks were 0.15 to 0.9 eV too low, or 4 to 26% of its gap.", "Where Mo has a partly filled d or f shell, its levels are less sure, since r²SCAN misplaces such a shell. The spin isn't settled, since in the first supercell, with three unpaired electrons the charge of 0 lies only about 0.05 eV higher than with one; and with two unpaired electrons the charge of −1 lies only about 0.11 eV higher than with none.", "With the Fermi level at the valence-band top, the formation energy is 2.61 eV at a charge of +3. By these runs that charge is never stable, and in a larger cell the defect may not keep it.", "The chemical potentials rest on energies at 0 K in r²SCAN, by our DFT code, of the elements, the host and any competing phases, each relaxed within its symmetry and searched for lower magnetic states in small cells. Those phases were picked from lists of known and predicted crystals by earlier calculations and learned potentials' estimates, so one may have been missed. Unmeasured cells that seem to be only the host with a little of the guest weren't counted."], "on HSE06": ["Our DFT code then relaxed the perfect cell and twelve of the defect's structures in HSE06, on the same lattice. The perfect cell's atoms hardly moved. The valence-band top and the gap of 1.85 eV are HSE06's by our DFT code for the crystal's own cell, whose atoms were relaxed likewise, but on a k-mesh and with its symmetry kept. That hardly changed the gap.", "At each structure's end our DFT code searched for a lower electronic state, with the net spin free. The atoms were held in that search, so it can miss a state that is lower only once they have moved. At a charge of −1 the state that counts is that search's, with four unpaired electrons, and lies 0.19 eV below the state with two unpaired electrons from which the search began, which is part of its gain on relaxing.", "At a charge of 0 the defect was also relaxed from the structure and spin that it has in DD-RSH-CAM, which gave no clearly lower state that it holds tightly.", "With r²SCAN, VASP also relaxed the states that are stable or nearly so in a larger supercell, of 96 atoms whose images lie 13.9 Å apart, and corrected them likewise. That changed their energies by +0.12 eV at +1, +0.13 eV at 0, +0.11 eV at −1 and +0.28 eV at −2. In that cell they and the perfect crystal were last relaxed with four k-points in place of one, which by itself changed their energies by up to 0.06 eV. HSE06 wasn't run in that cell, and its energies at those charges are given the same changes. Any other charge takes the change of the nearest one that was repeated.", "As the Fermi level rises through the gap, the defect's charge goes from +1 to 0, then −1. (+1/0) lies 0.99 eV above the valence-band top and 0.85 eV below the conduction-band bottom. (0/−1) lies 1.51 eV above the valence-band top and 0.34 eV below the conduction-band bottom.", "Counting from the valence-band top, the study from r²SCAN's energies, in the same gap, has (+1/0) at 1.07 eV; (0/−1) at 1.64 eV.", "At a charge of +1, with two unpaired electrons and 86% of the atoms' spin on one Mo, it has 4 As at 2.47 Å, where Ga had 4 As at 2.46 Å. At a charge of 0, with one unpaired electron and 84% of the atoms' spin on one Mo, it has 4 As at 2.46 Å, where Ga had 4 As at 2.46 Å. At a charge of −1, with four unpaired electrons and 74% of the atoms' spin on one Mo, it has 4 As at 2.53 to 2.56 Å, where Ga had 4 As at 2.46 Å.", "The defect's own relaxation in HSE06 gained 0.02 eV at +3, 0.01 eV at +2, 0.01 eV at +1, 0.01 eV at 0, 0.20 eV at −1, 0.02 eV at −2 and 0.00 eV at −3.", "At a charge of 0 the defect can capture a hole from the valence-band top, which frees 0.99 eV. The atoms then move, by 1.2 amu^½ Å in mass-weighted distance, and give 0.11 eV to phonons, so the emission peaks at 0.88 eV. Of that relaxation, 0.04 eV is the correction for the cell's size, mostly for the ions' polarisation beyond it. The motion and its forces are only those within the cell. They relax too little within the cell for the phonons' energy to be told from noise, but by a classical estimate the band is 0.18 eV wide at half its height at 300 K. As it came, that energy is 31 meV, for a Huang–Rhys factor of 3.6, which is only for information. The two states' parabolas cross 1.7 eV up, which is the classical barrier to capture without light. Any error in HSE06's gap passes into these energies. This isn't the light of a transition within Mo's own d or f shells, which wasn't calculated. With so little relaxation the barrier can't be told from noise either. This hybrid's light, as it's calculated here, wasn't checked against measurement.", "Where Mo has a partly filled d or f shell, its levels are less sure, since its starting structures and spins come from semilocal functionals, and a hybrid too can misplace such a shell."], "on DD-RSH-CAM": ["Our DFT code then relaxed the perfect cell and eleven of the defect's structures in DD-RSH-CAM, on the same lattice. The perfect cell's atoms moved by up to 0.01 Å, which gained 0.01 eV, and the defect's structures were given the same moves beforehand. The valence-band top and the gap of 2.01 eV are DD-RSH-CAM's by our DFT code for the crystal's own cell, whose atoms were relaxed likewise, but on a k-mesh and with its symmetry kept. That narrowed the gap by 0.01 eV. DD-RSH-CAM's share of exact exchange falls from 100% at short range to 10% at long range, which is the inverse of the crystal's electronic permittivity, and is half way between at 0.4 Å.", "At each structure's end our DFT code searched for a lower electronic state, with the net spin free. The atoms were held in that search, so it can miss a state that is lower only once they have moved. At a charge of −1 the state that counts is that search's, with four unpaired electrons, and lies 0.30 eV below the state with two unpaired electrons from which the search began, which is part of its gain on relaxing. At a charge of −2 the state that counts is that search's, with five unpaired electrons, and lies 0.47 eV below the state with one unpaired electron from which the search began, which is part of its gain on relaxing.", "With r²SCAN, VASP also relaxed the states that are stable or nearly so in a larger supercell, of 96 atoms whose images lie 13.9 Å apart, and corrected them likewise. That changed their energies by +0.12 eV at +1, +0.13 eV at 0, +0.11 eV at −1 and +0.28 eV at −2. In that cell they and the perfect crystal were last relaxed with four k-points in place of one, which by itself changed their energies by up to 0.06 eV. DD-RSH-CAM wasn't run in that cell, and its energies at those charges are given the same changes. Any other charge takes the change of the nearest one that was repeated.", "As the Fermi level rises through the gap, the defect's charge goes from +1 to 0, then −1. (+1/0) lies 1.00 eV above the valence-band top and 1.02 eV below the conduction-band bottom. (0/−1) lies 1.54 eV above the valence-band top and 0.47 eV below the conduction-band bottom.", "Counting from the valence-band top, the study from r²SCAN's energies, in HSE06's gap of 1.8 eV, has (+1/0) at 1.07 eV; (0/−1) at 1.64 eV. That puts (+1/0) 0.78 eV and (0/−1) 0.21 eV below HSE06's conduction-band bottom.", "At a charge of +1, with two unpaired electrons and 89% of the atoms' spin on one Mo, it has 4 As at 2.46 Å, where Ga had 4 As at 2.46 Å. At a charge of 0, with three unpaired electrons and 82% of the atoms' spin on one Mo, it has 4 As at 2.50 Å, where Ga had 4 As at 2.46 Å. At a charge of −1, with four unpaired electrons and 76% of the atoms' spin on one Mo, it has 4 As at 2.53 to 2.57 Å, where Ga had 4 As at 2.46 Å.", "In DD-RSH-CAM some of the charge is in a band at a charge of +2, so that state is left out.", "The defect's own relaxation in DD-RSH-CAM gained 0.03 eV at +3, 0.01 eV at +1, 0.01 eV at 0, 0.31 eV at −1, 0.49 eV at −2 and 0.01 eV at −3.", "At a charge of +1 the defect can capture an electron from the conduction-band bottom, which frees 1.02 eV. The atoms then move, by 2.9 amu^½ Å in mass-weighted distance, and give 0.21 eV to phonons, so the emission peaks at 0.80 eV. Of that relaxation, 0.03 eV is the correction for the cell's size, mostly for the ions' polarisation beyond it. The motion and its forces are only those within the cell. By the forces that set off that motion, the phonons' mean energy is 26 meV, and so the Huang–Rhys factor is 8.0. That makes the band 0.18 eV wide at half its height in the cold, and 0.26 eV at 300 K. The two states' parabolas cross 0.77 eV up, which is the classical barrier to capture without light. Any error in DD-RSH-CAM's gap passes into these energies. Stiff modes rule the phonons' mean energy, so the Huang–Rhys factor is a lower bound. This isn't the light of a transition within Mo's own d or f shells, which wasn't calculated. This hybrid's light, as it's calculated here, wasn't checked against measurement. This capture's relaxation rests on one k-point in the first supercell, and has no usable check on more. ", "Where Mo has a partly filled d or f shell, its levels are less sure, since its starting structures and spins come from semilocal functionals, and a hybrid too can misplace such a shell."]}, "run_times": ["HSE06 single point, with a search for lower states, in our DFT code, 2 runs (48 atoms): 100 to 184 s each on 8 vCPUs (AMD EPYC, Intel Xeon).", "HSE06 relaxation, with a search for lower states, in our DFT code, 13 runs (48 atoms): 65 to 1,025 s each on 8 vCPUs (AMD EPYC, Intel Xeon).", "HSE06 band edges of the host in our DFT code (4 atoms): 5 s on 16 vCPUs (AMD EPYC).", "HSE06 relaxation of the host's own cell in our DFT code (4 atoms): 9 s on 8 vCPUs (AMD EPYC).", "HSE06 band edges of the host in our DFT code (4 atoms): 15 s on 8 vCPUs (Intel Xeon).", "DD-RSH-CAM single point, with a search for lower states, in our DFT code, 2 runs (48 atoms): 183 to 688 s each on 8 vCPUs (AMD EPYC, Intel Xeon).", "DD-RSH-CAM relaxation, with a search for lower states, in our DFT code, 12 runs (48 atoms): 120 to 1,902 s each on 8 vCPUs (AMD EPYC, Intel Xeon).", "DD-RSH-CAM band edges of the host in our DFT code (4 atoms): 6 s on 16 vCPUs (AMD EPYC).", "DD-RSH-CAM relaxation of the host's own cell in our DFT code (4 atoms): 11 s on 8 vCPUs (AMD EPYC).", "DD-RSH-CAM band edges of the host in our DFT code (4 atoms): 22 s on 8 vCPUs (Intel Xeon).", "HSE06 single point of a reference in our DFT code, 2 runs (1 to 4 atoms): 11 to 23 s each on 8 vCPUs (AMD EPYC).", "r²SCAN single point, with a search for lower states, in our DFT code, 4 runs (48 atoms): 46 to 248 s each on 8 vCPUs (AMD EPYC, Intel Xeon).", "r²SCAN single point of a reference in our DFT code, 2 runs (1 to 4 atoms): 4 s each on 8 vCPUs (AMD EPYC).", "G₀W₀ of the host in our DFT code (4 atoms): 11 s on 16 vCPUs (AMD EPYC).", "G₀W₀ of a doped supercell in our DFT code (48 atoms): 45 s on 16 vCPUs (AMD EPYC)."]}